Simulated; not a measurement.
{"formula": "InGa6Al", "space_group": "P4/mmm", "property": "Bader charges", "method": {"name": "r²SCAN, with Bader's analysis of the density", "program": "our DFT code", "known_error": "In our tests on over 100 crystals, our DFT code's and VASP's mean charges of an element differed by 0.01 e in the median, and by about 0.3 e at most, in perchlorates, where our DFT code's match a calculation with all the electrons."}, "notes": ["Sites are numbered by element in the order of the structure's list, and are given only where an element's atoms differ by 0.05 e or more.", "A Bader charge is not an oxidation state: in a salt it's usually smaller, and in an alloy it also counts how the atoms share the space.", "Our own script averages the atoms' charges, and gives any maximum of the density on a bond between two like atoms of a non-metal or metalloid to those atoms.", "Electrons between the atoms, as in an electride, count as an atom's unless the density has a maximum there."], "structure": {"cell": {"a": 4.008, "c": 9.323}, "sites": [["In", "1a", 0, 0, 0], ["Ga", "1c", 0.5, 0.5, 0], ["Ga", "1d", 0.5, 0.5, 0.5], ["Ga", "4i", 0, 0.5, 0.2691], ["Al", "1b", 0, 0, 0.5]], "relaxed_in": "r²SCAN", "starting_structure": "a calculated one from the Alexandria database"}, "values": {"mean_charges_e": {"In": 0.22, "Ga": -0.14, "Al": 0.65}, "charges_of_unlike_sites_e": {"Ga1": -0.07, "Ga2": -0.35, "Ga3": -0.11}, "mean_basin_volumes_Å3": {"In": 21.3, "Ga": 19.0, "Al": 14.4}}, "ground_state": {"method": "r²SCAN", "program": "our DFT code", "energy_above_hull_meV_per_atom": 137, "magnetic_order": "none"}, "run_times": {"this_property": ["Our DFT code, r²SCAN single point with Bader charges (8 atoms, 576 k-points): 25 s on 4 vCPUs (Intel Xeon)."]}}